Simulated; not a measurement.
{"formula": "La3Zn", "space_group": "P4/mmm", "property": "plasma frequency and Fermi velocity", "method": {"name": "r²SCAN", "program": "The DFT code and BoltzTraP2 26.3.1", "known_error": "In our tests on 28 metals, its plasma frequencies missed the measured ones by 13% in the median and were mostly too high, most of all in the magnets Fe and FeSn, at 1.7 and 2.6 times the measured."}, "notes": ["BoltzTraP2 interpolated the bands from 546 irreducible k-points. The sums over the Fermi surface are at 300 K, without spin–orbit coupling. The plasma frequency is Drude's, unscreened. All electrons are taken to have one mean free path λ, which isn't calculated. Correlations that make electrons heavier are left out.", "These are the figures of the magnetic order that is given, and can change much with that order."], "caution": "The crystal's structure or ground state is in some doubt; see the notes after the results.", "structure": {"cell": {"a": 3.834, "c": 8.823}, "sites": [["La", "1a", 0, 0, 0], ["La", "2h", 0.5, 0.5, 0.2994], ["Zn", "1b", 0, 0, 0.5]], "relaxed_in": "r²SCAN", "starting_structure": "a calculated one from the Alexandria database"}, "values": {"plasma_frequency_eV": 3.44, "rms_fermi_velocity_1e5_m_per_s": 4.39, "resistivity_times_mean_free_path_1e-16_ohm_m2": 19.4, "lowest_plasma_frequency_eV": 1.71, "highest_plasma_frequency_eV": 4.04, "resistivity_times_mean_free_path_along_best_axis_1e-16_ohm_m2": 14.2, "resistivity_times_mean_free_path_along_worst_axis_1e-16_ohm_m2": 71.3}, "ground_state": {"method": "r²SCAN", "program": "dft", "energy_above_hull_meV_per_atom": 0, "magnetic_order": "antiferromagnetic"}, "notes_on_the_results": {"notes": ["The plasma frequency is 4.04 eV in the ab plane and 1.71 along c, with a root mean square of 3.44. On their own k-mesh, these sums have 0.76 states per eV and atom at the Fermi level.", "The resistivity times λ is 14.2 × 10⁻¹⁶ Ω m² in the ab plane and 71.3 along c, with a harmonic mean of 19.4.", "The remaining notes are on the crystal's structure and ground state.", "DFT often gives a metal weak moments that the real one lacks, so this one's may not be real."]}, "run_times": {"this_property": ["r²SCAN single point with band energies, 7 runs (8 atoms, 324 k-points, spin-polarised): from 20 s (bands at 44 k-points) to 44 s (bands at 220 k-points) on 16 vCPUs, summing to 4.0 min.", "BoltzTraP2, band interpolation and Boltzmann transport, 4 runs (8 atoms, 14 bands): from 4 s (44 irreducible k-points) to 7 s (546 irreducible k-points) on 4 vCPUs (AMD EPYC), summing to 20 s.", "Together these used 66 vCPU-minutes."]}}